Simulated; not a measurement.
{"formula": "Zr6FeGa2", "space_group": "P-62m", "property": "shifts of the vibrations at Γ with pressure", "method": {"name": "harmonic modes at Γ, from force constants by displacements in r²SCAN, in cells with 2% less and more volume, with the shape and atoms relaxed, in the same magnetic order", "program": "The DFT code, with our own scripts for the modes and their slopes", "known_error": "In our only test on a metal, Sb, the slope was nearly twice the measured one, while in 14 insulators without moments, half of 62 measured slopes, all under 10 cm⁻¹ per GPa, were met within 0.4."}, "notes": ["A Grüneisen parameter is −d ln ν/d ln V, and a slope is that times the frequency over the bulk modulus, both at zero pressure and 0 K.", "In our tests, two codes' Grüneisen parameters differed by up to 0.15 for lines above 170 cm⁻¹, and mostly by up to 0.4 for those from 90 to 150, and none under 90 was compared. For a line near 90 cm⁻¹ that pressure softens fast, they were −5.9 and −4.4.", "In our tests on 20 non-magnetic metals in r²SCAN, 1.5 times the k-points along each axis changed the highest line's Grüneisen parameter by 3% or less in 18, and by 10 and 14% in the other two.", "The magnetic order lowers the symmetry, and so splits some lines. Their means are given.", "The k-points can move a metal's low modes far: in our tests a denser mesh raised one by half in one metal, and made a large imaginary one real in another.", "The remaining notes are on the crystal's structure and ground state.", "r²SCAN puts the magnetic metals Cr, Fe and Co too low in energy beside many of their compounds, so one that has been made can seem unstable, most of all where that element is among its competing phases.", "r²SCAN can give a metal moments that are too large, or that the real one lacks, and can choose the wrong order."], "caution": "Some of these results are doubtful; see the notes after them.", "values": {"highest_mode_slope_cm-1_per_GPa": 1.3, "highest_mode_gruneisen_parameter": 0.6, "least_gruneisen_parameter_of_modes_from_50_cm-1": 0.2, "modes": [{"frequency_cm-1": 105, "symmetry": "E′", "allowed_in": "Raman and infrared", "gruneisen_parameter": 1.3, "slope_cm-1_per_GPa": 1.3, "kinetic_energy_and_motion": "Zr 70%, Ga 29%"}, {"frequency_cm-1": 110, "symmetry": "A2″", "allowed_in": "infrared", "gruneisen_parameter": 0.2, "slope_cm-1_per_GPa": 0.2, "kinetic_energy_and_motion": "Ga 45%, Zr 42%"}, {"frequency_cm-1": 113, "symmetry": "E′", "allowed_in": "Raman and infrared", "gruneisen_parameter": 1.3, "slope_cm-1_per_GPa": 1.4, "kinetic_energy_and_motion": "Zr 58%, Fe 30%"}, {"frequency_cm-1": 114, "symmetry": "A2′", "allowed_in": "neither Raman nor infrared", "gruneisen_parameter": 1.7, "slope_cm-1_per_GPa": 1.9, "kinetic_energy_and_motion": "Zr 100%"}, {"frequency_cm-1": 117, "symmetry": "E″", "allowed_in": "Raman", "gruneisen_parameter": 0.3, "slope_cm-1_per_GPa": 0.4, "kinetic_energy_and_motion": "Zr 100%"}, {"frequency_cm-1": 122, "symmetry": "A1′", "allowed_in": "Raman", "gruneisen_parameter": 1.2, "slope_cm-1_per_GPa": 1.4, "kinetic_energy_and_motion": "Zr 100%"}, {"frequency_cm-1": 123, "symmetry": "A1″", "allowed_in": "neither Raman nor infrared", "gruneisen_parameter": 1.7, "slope_cm-1_per_GPa": 2.0, "kinetic_energy_and_motion": "Ga 100%"}, {"frequency_cm-1": 134, "symmetry": "E″", "allowed_in": "Raman", "gruneisen_parameter": 1.0, "slope_cm-1_per_GPa": 1.3, "kinetic_energy_and_motion": "Zr 100%"}, {"frequency_cm-1": 163, "symmetry": "A2″", "allowed_in": "infrared", "gruneisen_parameter": 1.6, "slope_cm-1_per_GPa": 2.5, "kinetic_energy_and_motion": "Zr 63%, Ga 36%"}, {"frequency_cm-1": 172, "symmetry": "E′", "allowed_in": "Raman and infrared", "gruneisen_parameter": 2.02, "slope_cm-1_per_GPa": 3.4, "kinetic_energy_and_motion": "Zr 69%, Ga 28%"}, {"frequency_cm-1": 174, "symmetry": "A2′", "allowed_in": "neither Raman nor infrared", "gruneisen_parameter": 1.86, "slope_cm-1_per_GPa": 3.1, "kinetic_energy_and_motion": "Zr 100%"}, {"frequency_cm-1": 179, "symmetry": "A1′", "allowed_in": "Raman", "gruneisen_parameter": 1.79, "slope_cm-1_per_GPa": 3.1, "kinetic_energy_and_motion": "Zr 100%"}, {"frequency_cm-1": 181, "symmetry": "E′", "allowed_in": "Raman and infrared", "gruneisen_parameter": 1.48, "slope_cm-1_per_GPa": 2.6, "kinetic_energy_and_motion": "Zr 40%, Ga 34%, Fe 26%"}, {"frequency_cm-1": 194, "symmetry": "E′", "allowed_in": "Raman and infrared", "gruneisen_parameter": 1.22, "slope_cm-1_per_GPa": 2.3, "kinetic_energy_and_motion": "Zr 47%, Fe 32%, Ga 21%"}, {"frequency_cm-1": 213, "symmetry": "E′", "allowed_in": "Raman and infrared", "gruneisen_parameter": 1.9, "slope_cm-1_per_GPa": 3.9, "kinetic_energy_and_motion": "Ga 57%, Zr 43%"}, {"frequency_cm-1": 216, "symmetry": "A2″", "allowed_in": "infrared", "gruneisen_parameter": 0.6, "slope_cm-1_per_GPa": 1.3, "kinetic_energy_and_motion": "Fe 79%, Zr 20%"}], "bulk_modulus_GPa": 104, "percent_change_of_axes_for_1_percent_of_volume": {"a": 0.3, "c": 0.4}}, "structure": {"cell": {"a": 7.844, "c": 3.363}, "sites": [["Zr", "3f", 0.4021, 0, 0], ["Zr", "3g", 0.7501, 0, 0.5], ["Fe", "1a", 0, 0, 0], ["Ga", "2d", "1/3", "2/3", 0.5]], "relaxed_in": "r²SCAN", "starting_structure": "a calculated one from the Materials Project"}, "ground_state": {"method": "r²SCAN", "program": "dft", "energy_above_hull_meV_per_atom": 40, "magnetic_order": "antiferromagnetic"}, "notes_on_the_results": {"notes": ["If it's really a metal, free electrons largely hide the infrared lines.", "A separate calculation of its harmonic spectrum, by frozen waves, found no imaginary mode at its own wavevectors."]}, "run_times": {"this_property": ["r²SCAN relaxation in a fixed cell, 8 runs (18 atoms, 264 k-points, spin-polarised): from 96 s (2 steps) to 2.8 min (4 steps) on 16 vCPUs (AMD EPYC), summing to 17 min.", "r²SCAN finite-difference Γ-point phonons with their ground state, 3 runs (18 atoms, 264 k-points, spin-polarised): 75 to 89 min each on 16 vCPUs (AMD EPYC), summing to 4.0 h.", "Together these used 69 vCPU-hours."]}}